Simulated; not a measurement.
{"formula": "Y2Ni3PdAs4", "space_group": "P-4m2", "property": "band gap", "method": {"name": "HSE06, without phonons or spin–orbit coupling", "program": "dft", "known_error": "In our tests HSE06 closed several narrow gaps, of up to 0.3 eV, and an optical one of 0.75 eV. A zero can also be false where the real crystal has a lower symmetry."}, "values": {"band_gap_eV": 0.0}, "structure": {"cell": {"a": 4.202, "c": 9.382}, "sites": [["Y", "2g", 0, 0.5, 0.2544], ["Ni", "1a", 0, 0, 0], ["Ni", "2g", 0, 0.5, 0.6141], ["Pd", "1b", 0.5, 0.5, 0], ["As", "1c", 0.5, 0.5, 0.5], ["As", "1d", 0, 0, 0.5], ["As", "2g", 0, 0.5, 0.8596]], "relaxed_in": "r²SCAN", "starting_structure": "a calculated one from the Alexandria database"}, "ground_state": {"method": "r²SCAN", "program": "dft", "energy_above_hull_meV_per_atom": 58, "band_gap_eV": 0.0, "magnetic_order": "none"}, "run_times": {"this_property": ["HSE06 single point with band energies (10 atoms, 147 k-points, bands at 9 k-points): 44 s on 16 vCPUs (AMD EPYC)."]}}